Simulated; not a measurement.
{"formula": "Sc4Fe7Ge6", "space_group": "Im-3m", "property": "orbital make-up of the electronic states", "method": {"name": "r²SCAN, with Löwdin's projections of the states", "program": "our DFT code", "known_error": "In our tests on 61 crystals, our DFT code and VASP agreed within 0.05 eV on a centre and 1 point on a share nine times in ten, but another choice of orbitals often changes a share by 10 to 60% of itself, and typically moves a centre by 0.1 eV, or by 0.3 for an early metal's d and 0.7 for a metal's p."}, "notes": ["Our DFT code projects the states on free atoms' orbitals, made orthogonal by Löwdin's method, and our own script averages over energy, so counts and shares are approximate.", "A shell's centre is the mean energy of the middle 80% of its filled states, over all its element's atoms, and its marks are the means around their 10% and 90% points. Its count includes its share of the bonds, so a formally empty shell has one too.", "Energies are from the Fermi level, and states are counted down to −12 eV, or −17 for Sc 3d, Ge 4s and Ge 4p. A shell may have gaps between its marks, so its centre is a mean and needn't be a level. Weight in a distant band can pull a mark far out, and the centre too.", "Densities of states are of both spins, and are converged to about 5%, except beside narrow peaks and in dips. Those at the Fermi level are averaged over about 0.1 eV, so beside a steep edge they take in its tail.", "The rest of the states lies in shells that aren't named, such as most elements' outer s, or in no orbital, as between the atoms. Most metals' empty p shells aren't projected on, so their neighbours' counts and shares take in part of that weight.", "The d shell of Sc is wide enough to take in part of the neighbours' states, so its weight in the filled states and at the Fermi level can be too high.", "The remaining notes are on the crystal's structure and ground state.", "r²SCAN puts the magnetic metals Cr, Fe and Co too low in energy beside many of their compounds, so one that has been made can seem unstable, most of all where that element is among its competing phases.", "r²SCAN can give a metal moments that are too large, or that the real one lacks, and can choose the wrong order."], "values": {"filled_shells": {"Sc 3d": {"electrons_per_atom": 2.0, "centre_eV": -2.23, "lower_mark_eV": -6.2, "upper_mark_eV": -0.5}, "Fe 3d": {"electrons_per_atom": 6.8, "centre_eV": -2.39, "lower_mark_eV": -4.1, "upper_mark_eV": -0.6}, "Ge 4s": {"electrons_per_atom": 1.4, "centre_eV": -9.24, "lower_mark_eV": -11.0, "upper_mark_eV": -4.9}, "Ge 4p": {"electrons_per_atom": 3.2, "centre_eV": -3.46, "lower_mark_eV": -6.2, "upper_mark_eV": -1.2}}, "states_at_the_fermi_level_per_eV_per_atom": 0.6, "mean_states_per_eV_per_atom_in_ranges_from_the_fermi_level": {"−1.5 to 0 eV": 0.8, "−0.3 to 0 eV": 0.52, "0 to 0.3 eV": 0.79, "0 to 1.5 eV": 0.68}, "shares_at_the_fermi_level_percent": {"Fe 3d": 63, "Sc 3d": 17, "Ge 4p": 12, "Ge 4s": 2, "the rest": 7}, "states_at_the_fermi_level_per_eV_per_atom_of_its_element": {"Sc 3d": 0.43, "Fe 3d": 0.92, "Ge 4s": 0.03, "Ge 4p": 0.2}}, "structure": {"cell": {"a": 7.95}, "sites": [["Sc", "8c", 0.25, 0.25, 0.25], ["Fe", "2a", 0, 0, 0], ["Fe", "12d", 0.25, 0, 0.5], ["Ge", "12e", 0.3175, 0, 0]], "relaxed_in": "r²SCAN", "starting_structure": "a guess, made by putting other elements into another crystal's structure, and relaxing or resizing it with learned potentials"}, "ground_state": {"method": "r²SCAN", "program": "our DFT code", "energy_above_hull_meV_per_atom": 110, "magnetic_order": "ferrimagnetic"}, "notes_on_the_results": {"notes": ["Within 1.5 eV of the Fermi level the density of states, per eV and atom and averaged over about 0.1 eV, is highest (1.20) at +0.35 eV. It stays above half of that from −0.03 to +0.58 eV. Within 1.5 eV of the Fermi level it is lowest (0.38) at the upper end of that range."]}, "run_times": {"this_property": ["Our DFT code, r²SCAN single point with density of states (17 atoms, 7×7×7 k-mesh, 12×12×12 k-mesh for the density of states, spin-polarised): 28 s on 16 vCPUs (AMD EPYC)."]}}